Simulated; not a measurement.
{"material": "A free film of polar orthorhombic (Pca2₁) Hf0.5Zr0.5O2 with (010) faces, 6 layers of cations thick, in a 2×1 cell, at its crystal's own lattice, bare, doped with 1 × (2 N for O and 1 O vacancy) in the cell", "series": ["A free film of Hf0.5Zr0.5O2, 6 layers of cations thick, with 4 in each, at its crystal's own lattice, doped with 1 × (2 N for O and 1 O vacancy) in the cell. What changes is the phase and its face.", "A free film of a compound in the phase polar orthorhombic (Pca2₁) with (010) faces, 6 layers of cations thick, in a 2×1 cell, at its crystal's own lattice, bare, doped with 1 × (2 N for O and 1 O vacancy) in the cell. What changes is the compound.", "A free film of polar orthorhombic (Pca2₁) Hf0.5Zr0.5O2 with (010) faces, 6 layers of cations thick, in a 2×1 cell, at its crystal's own lattice, bare, doped with 1 × (a dopant's neutral group) in the cell. What changes is the dopant."], "method": "Plane-wave PAW DFT in VASP 6.6.1, with static nuclei and a 600 eV cutoff, on a neutral periodic film of Zr12Hf12O45N2 with 14 Å of vacuum and a dipole correction. It was cut from the crystal's r²SCAN+rVV10 structure (indexed on a cell of 5.248, 5.039 and 5.061 Å at 90.0°, 90.2° and 90.0°), with a face of 10.123 × 5.248 Å at 90.2°. Hf and Zr fill alternate planes, which cross the film. Energies are on a 1×2 k-mesh that is shifted off Γ. Levels are on a 1×2 one with Γ, which can miss a band's edge, and so are HSE06's energies, as differences from r²SCAN+rVV10's. One-shot HSE06 is HSE06's energy and levels on r²SCAN+rVV10's orbitals, without self-consistency. There is no vibrational energy, substrate or electrode. The cell has 24 cation sites, 4 in each layer, so the dopants aren't dilute. At each depth the learned potential PET-MAD, with an electrostatic term of ours, searched their sites and surroundings, from the undoped film's r²SCAN+rVV10 structure. The dopants stay in the named layers of cations, or for an anion beside them, and anything that only balances their charge may lie about a layer further. The middle is only 2 layers under a face's, so it isn't the bulk. It is both central layers, which dopants may share, so the sign of the vacuum's step there can depend on which the search took. r²SCAN+rVV10 relaxed the lowest few, with every atom free and steps from PET-MAD, and the other functionals' values are single points on the lowest that keeps the phase, or failing that the lowest. For the solution energy the undoped film takes up 2 NH3 and gives off 3 H2O, with molecules as free ones at 0 K. By our own mark, a doped film keeps its phase if the bonds of the half of its cations that lie furthest from the dopants are, as vectors, within 0.16 Å of the undoped film's on average.", "known_errors": ["r²SCAN+rVV10's segregation energies, against 4 estimated from annealed surfaces (Y in ZrO2 and Al2O3, Ca in MgO and Mg in Al2O3): 143% off on average (our mark is 50%), and 3 are too large in size; 4 of 4 have the right sign. This missed our marks. Their trends across dopants, and the solution energies, are unchecked.", "The crystals' ionisation energies in HSE06, one-shot or self-consistent, against 9 from photoemission on oxides and GaN: 7% off on average (our mark is 10%), and 3 are too large in size; the changes between them are 71% off (mark 50%), and 24 of 27 go the right way. This missed our marks.", "A search with twice the effort, from another seed, found a lower form, by over 0.05 eV a cell, in 3 of 35 of the dopants' depths that keep their phase. The largest gain was 1.05 eV a cell, or 70% of their mean solution energy.", "In PBEsol, Quantum ESPRESSO's energies for each area differ from VASP's by 1.1% on average, in 82 of our bare films.", "On average over the 306 of our bare Hf0.5Zr0.5O2 films that had both, one-shot HSE06 differs from self-consistent HSE06 by 0.2% in the energy for each area, +0.05 eV (+0.6%) in the ionisation energy and +0.13 eV (+2.4%) in the gap.", "A dopant's own empty level may be further off. One-shot gaps are wider than self-consistent ones by 10% in TiO2, 32% in CeO2, and within 5% of them in our other compounds that had both.", "A doped film often has several nearly tied forms, and which is lowest can change the vacuum's step by 1 eV, or as much as its whole size."], "doubts": ["Some of these results are doubtful; see the notes after them."], "thickness_at_the_crystal's_density_nm": 1.51, "segregation_energy_eV_per_N": {"about": "The film's energy with the dopants there, over that with them in its middle.", "in the top layer": {"r²SCAN+rVV10": -0.154, "r²SCAN": -0.112, "PBEsol": -0.111, "LDA": -0.19, "one-shot HSE06": -0.09, "methods_agree_on_the_sign": "yes"}, "in the second layer": {"r²SCAN+rVV10": -0.142, "r²SCAN": -0.116, "PBEsol": -0.109, "LDA": -0.122, "one-shot HSE06": -0.087, "methods_agree_on_the_sign": "yes"}}, "about_the_edges": "Against the vacuum beside each face. The film's own edges are its last filled and first empty levels, wherever in the film they lie.", "the_undoped_film's_own_edges_eV": {"r²SCAN+rVV10": {"top": {"ionisation_energy": 8.07, "electron_affinity": 3.9}, "bottom": {"ionisation_energy": 8.07, "electron_affinity": 3.9}, "gap": 4.18}, "one-shot HSE06": {"top": {"ionisation_energy": 8.84, "electron_affinity": 3.45}, "bottom": {"ionisation_energy": 8.84, "electron_affinity": 3.45}, "gap": 5.4}}, "about_the_sites": "Coordinations are Hoppe's effective ones, with their weighted bond lengths, and charges are Bader's. A vacancy's place is the undoped film's O site that is left over when the others are paired with the doped film's anions. Those often move so that two or more sites share the vacancy, and another of them, a few Å away, could then as well have been given.", "with_the_dopants": {"in the top layer": {"search": "PET-MAD relaxed 917 starts, of which 0 left the phase, and r²SCAN+rVV10 relaxed 6. Of PET-MAD's starts, 2 came from the forms that like dopants or hosts take. The others ended +0.04, +0.16, +0.25, +0.28 and +0.36 eV from this one.", "r²SCAN+rVV10_change_in_the_bonds_far_from_them_A": 0.13, "that_change_in_each_layer_from_the_top_A": [0.46, 0.35, 0.41, 0.27, 0.08, 0.03], "solution_energy_eV_per_N": {"r²SCAN+rVV10": 2.682, "r²SCAN": 2.651, "PBEsol": 2.373, "LDA": 2.553, "one-shot HSE06": 2.453, "methods_agree_on_the_sign": "yes"}, "change_from_the_undoped_film_in_the_top's_vacuum_over_the_bottom's_eV": {"r²SCAN+rVV10": -1.03, "r²SCAN": -1.04, "PBEsol": -0.94, "LDA": -0.94}, "the_film's_own_edges_eV": {"r²SCAN+rVV10": {"top": {"ionisation_energy": 6.82, "electron_affinity": 3.22}, "bottom": {"ionisation_energy": 7.86, "electron_affinity": 4.26}, "gap": 3.6}, "one-shot HSE06": {"top": {"ionisation_energy": 7.44, "electron_affinity": 2.88}, "bottom": {"ionisation_energy": 8.48, "electron_affinity": 3.92}, "gap": 4.56}}, "r²SCAN+rVV10_sites": [{"what": "N", "depth_under_the_top_layer_A": 1.39, "as": "1 N on 4 cations at 2.10 Å, -1.59 e"}, {"what": "N", "depth_under_the_top_layer_A": 0.89, "distances_to_those_before_A": [2.72], "as": "1 N on 4 cations at 2.17 Å, -1.73 e"}, {"what": "O vacancy", "depth_under_the_top_layer_A": -1.3, "distances_to_those_before_A": [4.24, 3.25]}]}, "in the second layer": {"search": "PET-MAD relaxed 1169 starts, of which 85 left the phase, and r²SCAN+rVV10 relaxed 3. Of PET-MAD's starts, 2 came from the forms that like dopants or hosts take. The others ended +0.01 and +0.10 eV from this one.", "r²SCAN+rVV10_change_in_the_bonds_far_from_them_A": 0.08, "that_change_in_each_layer_from_the_top_A": [0.28, 0.75, 0.71, 0.11, 0.04, 0.02], "solution_energy_eV_per_N": {"r²SCAN+rVV10": 2.694, "r²SCAN": 2.647, "PBEsol": 2.375, "LDA": 2.621, "one-shot HSE06": 2.455, "methods_agree_on_the_sign": "yes"}, "change_from_the_undoped_film_in_the_top's_vacuum_over_the_bottom's_eV": {"r²SCAN+rVV10": -0.34, "r²SCAN": -0.34, "PBEsol": -0.29, "LDA": -0.29}, "the_film's_own_edges_eV": {"r²SCAN+rVV10": {"top": {"ionisation_energy": 7.74, "electron_affinity": 4.22}, "bottom": {"ionisation_energy": 8.08, "electron_affinity": 4.56}, "gap": 3.52}, "one-shot HSE06": {"top": {"ionisation_energy": 8.4, "electron_affinity": 3.79}, "bottom": {"ionisation_energy": 8.74, "electron_affinity": 4.13}, "gap": 4.61}}, "r²SCAN+rVV10_sites": [{"what": "O vacancy", "depth_under_the_top_layer_A": 4.02}, {"what": "N", "depth_under_the_top_layer_A": 3.53, "distances_to_those_before_A": [4.05], "as": "1 N on 4 cations at 2.15 Å, -1.70 e"}, {"what": "N", "depth_under_the_top_layer_A": 3.53, "distances_to_those_before_A": [2.01, 2.85], "as": "1 N on 4 cations at 2.17 Å, -1.71 e"}]}, "in the middle": {"search": "PET-MAD relaxed 940 starts, of which 108 left the phase, and r²SCAN+rVV10 relaxed 6. Of PET-MAD's starts, 2 came from the forms that like dopants or hosts take. The others ended -0.65 (out of the phase), +0.10, +0.11, +0.18 and +0.20 eV from this one.", "r²SCAN+rVV10_change_in_the_bonds_far_from_them_A": 0.1, "that_change_in_each_layer_from_the_top_A": [0.02, 0.03, 0.1, 0.43, 0.78, 0.31], "solution_energy_eV_per_N": {"r²SCAN+rVV10": 2.836, "r²SCAN": 2.763, "PBEsol": 2.484, "LDA": 2.742, "one-shot HSE06": 2.542, "methods_agree_on_the_sign": "yes"}, "change_from_the_undoped_film_in_the_top's_vacuum_over_the_bottom's_eV": {"r²SCAN+rVV10": 0.01, "r²SCAN": 0.01, "PBEsol": 0.0, "LDA": 0.0}, "the_film's_own_edges_eV": {"r²SCAN+rVV10": {"top": {"ionisation_energy": 8.01, "electron_affinity": 4.33}, "bottom": {"ionisation_energy": 8.0, "electron_affinity": 4.32}, "gap": 3.68}, "one-shot HSE06": {"top": {"ionisation_energy": 8.62, "electron_affinity": 3.88}, "bottom": {"ionisation_energy": 8.61, "electron_affinity": 3.87}, "gap": 4.74}}, "r²SCAN+rVV10_sites": [{"what": "N", "depth_under_the_top_layer_A": 6.28, "as": "1 N on 4 cations at 2.13 Å, -1.64 e"}, {"what": "N", "depth_under_the_top_layer_A": 8.65, "distances_to_those_before_A": [3.55], "as": "1 N on 4 cations at 2.15 Å, -1.67 e"}, {"what": "O vacancy", "depth_under_the_top_layer_A": 9.19, "distances_to_those_before_A": [3.91, 5.0]}]}}, "r²SCAN+rVV10_structure_with_the_dopants_in_the_top_layer": {"cell_A": [[10.123, 0.0, 0.0], [-0.019, 5.248, 0.0], [0.0, 0.0, 28.9]], "fractional_positions": {"O": "0.2173 0.7866 0.7577; 0.4911 0.6841 0.7568; 0.7545 0.3044 0.7560; 0.7167 0.8107 0.6980; 0.5016 0.1984 0.6908; 0.2448 0.2352 0.6897; 0.9965 0.2860 0.6834; 0.4990 0.7028 0.6666; 0.7476 0.2961 0.6644; 0.7871 0.8566 0.6111; 0.2906 0.1019 0.6025; 0.5413 0.3128 0.6004; 0.0356 0.2912 0.5970; 0.0314 0.7866 0.5884; 0.5349 0.8165 0.5797; 0.2916 0.6003 0.5757; 0.7965 0.3679 0.5725; 0.7348 0.8605 0.5182; 0.2414 0.2379 0.5101; 0.4999 0.2167 0.5096; 0.9935 0.2349 0.5059; 0.9885 0.7361 0.4998; 0.2382 0.7390 0.4952; 0.4953 0.7142 0.4938; 0.7241 0.3835 0.4857; 0.8210 0.0826 0.4304; 0.2939 0.0969 0.4293; 0.0714 0.3422 0.4244; 0.5289 0.2909 0.4183; 0.5756 0.8161 0.4077; 0.0407 0.8151 0.4057; 0.3097 0.5989 0.4015; 0.8018 0.5909 0.3952; 0.9966 0.2401 0.3402; 0.7446 0.2143 0.3394; 0.2508 0.8636 0.3321; 0.4901 0.7178 0.3285; 0.4942 0.2196 0.3274; 0.0016 0.7391 0.3161; 0.7425 0.7384 0.3131; 0.2297 0.3674 0.3060; 0.7134 0.2740 0.2528; 0.9922 0.2610 0.2488; 0.4956 0.8278 0.2427; 0.2136 0.8457 0.2423", "Hf": "0.6162 0.4960 0.7190; 0.1306 0.5593 0.7135; 0.1199 0.0185 0.6442; 0.6118 0.9962 0.6365; 0.6215 0.5129 0.5431; 0.1172 0.5117 0.5415; 0.6374 0.0330 0.4643; 0.1156 0.0124 0.4610; 0.6147 0.4953 0.3656; 0.1354 0.5423 0.3637; 0.1143 0.0574 0.2864; 0.6144 0.0064 0.2853", "Zr": "0.3721 0.9013 0.7178; 0.8474 0.0760 0.7126; 0.3672 0.4353 0.6345; 0.8957 0.5319 0.6323; 0.8859 0.0161 0.5531; 0.3701 0.9420 0.5432; 0.3671 0.4452 0.4623; 0.8953 0.4751 0.4524; 0.4100 0.9768 0.3775; 0.8696 0.9382 0.3665; 0.8630 0.4207 0.2894; 0.3466 0.6594 0.2760", "N": "0.9876 0.7868 0.6849; 0.2490 0.7216 0.6676"}}, "notes_on_the_results": {"doubts": ["PET-MAD hasn't shown that the film with the dopants in the top layer returns to its phase with the host's own atoms put back, so its values may include a lasting rearrangement of the host.", "PET-MAD hasn't shown that the film with the dopants in the second layer returns to its phase with the host's own atoms put back, so its values may include a lasting rearrangement of the host.", "The film with the dopants in the middle is only metastable. Another, in which the bonds far from them change by 0.37 Å, lies 0.65 eV a cell lower in r²SCAN+rVV10. No barrier towards the lower film was calculated, so this one may only rest on a shoulder on the way there.", "With the dopants in the middle, the bonds of a face's layer change by 0.31 Å, though the film passes our mark, so the values that count from it include that rearrangement.", "The undoped film may have such a lower form too, whether or not its own record has found one, so this doesn't show that the dopants cause it."]}, "run_times": ["a crystal's r²SCAN+rVV10 relaxation in VASP, with steps from PET-MAD, 5 runs (12 to 24 atoms): 246 to 776 s each on 16 vCPUs (AMD EPYC, Intel Xeon).", "a search of the faces with the learned potential PET-MAD, 4 runs (36 to 72 atoms): 166 to 295 s each on 16 vCPUs (AMD EPYC, Intel Xeon).", "a film's r²SCAN+rVV10 relaxation in VASP, with steps from PET-MAD, 20 runs (36 to 72 atoms): 558 to 1,573 s each on 16 vCPUs (AMD EPYC, Intel Xeon).", "a search of the dopants' sites with the learned potential PET-MAD, 12 runs (71 atoms): 274 to 714 s each on 32 vCPUs (AMD EPYC, Intel Xeon).", "a search of the dopants' sites with the learned potential PET-MAD, 4 runs (71 atoms): 36 to 100 s each on 8 vCPUs (AMD EPYC).", "a film's single points in VASP, in r²SCAN+rVV10, r²SCAN, PBEsol and the LDA, with Bader's charges by critic2, 4 runs (71 to 72 atoms): 1,526 to 1,909 s each on 16 vCPUs (AMD EPYC).", "a film's one-shot HSE06 single point in VASP, after one in r²SCAN+rVV10, 4 runs (71 to 72 atoms): 689 to 1,318 s each on 16 vCPUs (AMD EPYC, Intel Xeon).", "a crystal's single points in VASP, in r²SCAN+rVV10, r²SCAN, PBEsol and the LDA, with Bader's charges by critic2 (24 atoms): 301 s on 8 vCPUs (AMD EPYC).", "a crystal's one-shot HSE06 single point in VASP, after one in r²SCAN+rVV10 (24 atoms): 190 s on 16 vCPUs (AMD EPYC).", "a molecule's r²SCAN+rVV10 relaxation in VASP, and its single points in the other functionals, 2 runs (3 to 4 atoms): 344 to 457 s each on 16 vCPUs (AMD EPYC, Intel Xeon)."]}